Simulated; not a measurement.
{"formula": "BaOsO4Br", "space_group": "C2/m", "property": "magnetic ground state among collinear orders", "method": {"name": "r²SCAN+rVV10", "program": "dft", "known_error": "On insulators without a U in our tests, it told rightly whether a magnet has a net moment or is an antiferromagnet in 124 of 135, missed measured ordered moments by 0.4 μB on average, and gave an order to 9 of 22 that really have none. Its competing phases and elements may have used any of our builds. Put on one zero, their energies agreed within 0.13 meV per atom in nine of ten, but about one magnetic run in fifty ended in another state."}, "notes": ["The moments are spins alone, and a site's is that within a sphere whose radius is about 0.4 of its atom's shortest bond.", "A label such as O2 counts that element's sites, in the structure's order.", "The values with spin–orbit coupling rest on a further run, with no atom moved and the spins started along c. All the others leave it out."], "caution": "Some of these results are doubtful; see the notes after them.", "values": {"magnetic_order": "antiferromagnetic", "kind_of_order_is_decided_in_this_method": true, "net_moment_μB_per_formula_unit": 0.0, "site_moments_μB": {"Os": [0.3, -0.3], "O2": [0.16, -0.16], "O3": [0.09, -0.09]}, "with_spin_orbit": {"sizes_of_spin_moments_μB": {"Os": 0.28, "O": {"from": 0.03, "to": 0.16}}}, "without_it_on_the_same_k_points": {"sizes_of_spin_moments_μB": {"Os": 0.3, "O": {"from": 0.03, "to": 0.16}}}, "list_of_orders": [{"order": "the ground state's order (spins opposed in all of the Os–Os pairs at 4.64 Å, all at 5.18 Å and half at 5.48 Å)", "energy_meV_per_magnetic_atom": -6.5}, {"order": "spins opposed in all of the Os–Os pairs at 4.64 Å, all at 5.18 Å and none at 5.48 Å", "energy_meV_per_magnetic_atom": -6.5}, {"order": "spins opposed in all of the Os–Os pairs at 4.64 Å, all at 5.18 Å and all at 5.48 Å", "energy_meV_per_magnetic_atom": -6.2}, {"order": "spins opposed in all of the Os–Os pairs at 4.64 Å, none at 5.18 Å and half at 5.48 Å", "energy_meV_per_magnetic_atom": -5.8}, {"order": "parallel spins", "energy_meV_per_magnetic_atom": 0}]}, "structure": {"cell": {"a": 10.418, "b": 7.968, "c": 7.651, "beta": 101.11}, "sites": [["Ba", "4i", 0.2306, 0, 0.1491], ["Os", "4i", 0.3496, 0, 0.733], ["O", "4i", 0.2777, 0, 0.5105], ["O", "4i", 0.4846, 0, 0.2794], ["O", "8j", 0.1625, 0.3261, 0.1298], ["Br", "4i", 0.0576, 0, 0.7513]], "relaxed_in": "r²SCAN+rVV10", "starting_structure": "a calculated one from the Alexandria database"}, "ground_state": {"method": "r²SCAN+rVV10", "program": "dft", "energy_above_hull_meV_per_atom": 97}, "notes_on_the_results": {"notes": ["By their coarse meshes of k-points, the list's energies can be several meV off.", "The crystal's relaxation moved far from the starting structure.", "Spins are opposed in all of the Os–Os pairs at 4.64 Å and in all at 5.18 Å. The spins form (110) layers 1.9 to 4.4 Å apart, two up and two down.", "This is the lowest state found from 18 collinear starts. The list's distances and energies, per Os, are from rougher runs with fewer k-points, on the structure relaxed from parallel spins. With the full k-points, and relaxed only where that promised a gain, this state lies 6.5 meV per Os below parallel spins. Relaxing this order promised next to no gain, so its structure is the one to which the parallel start relaxed. The list leaves out further states, from −5.7 up.", "In r²SCAN+rVV10, a gap as narrow as this crystal's is often half the real one, or less."]}}